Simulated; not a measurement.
{"material": "amorphous SiO₂/largely crystalline HfO₂ with an oxide layer of 75% Al and 25% Ho", "family": "dipole layers between amorphous silica and largely crystalline hafnia", "design": {"dopant": "Al", "codopant": "Ho", "share": 25}, "added_cations_1e14_per_cm2": {"Al": 5.44, "Ho": 1.81}, "method": "Learned potentials made this structure. NEP89 quenched the two films, and PET-MAD relaxed them, and then, with every mass set to 25 u, melted the middle of the stack at 5000 K, held it at 3200 K for 4.5 ps, cooled it to 1400 K in 9 ps and then to 100 K, and relaxed it. r²SCAN in our DFT code at 500 eV (PAW, Γ point, dipole correction) then relaxed it for up to 12 steps, towards 0.12 eV/Å. Atoms tagged 0 stayed where the potentials put them, and those tagged 2 moved as one body. The undoped stacks' and crystalline oxides' values were calculated beforehand in our DFT code, with the same PAW files. A threshold shift is the vacuum step of a blank, which is the same stack with a layer of HfO₂, less this stack's. The learned potential is poor for open 4f shells, so it melted Y in place of Ho, and only the DFT relaxation tells the two apart. There Ho is trivalent, with its 4f electrons held in the core, so their levels are left out of the gap.", "check_against_measurements": "This method missed its check: for six elements, differences between mean shifts were 0.32 V off, where 0.25 was allowed and predicting no change gives 0.44. That supports a large change's direction, and not its size. The other quantities are unchecked. Measured with Al alone, in other stacks: +40 mV for each 10¹⁴/cm² (Suarez-Segovia et al., IEEE Electron Device Letters), and +0.12 V for 0.56 nm of its oxide (Zheng et al., IEEE Transactions on Electron Devices, 2022). No measured shift was compared for Ho.", "limits": "There is no silicon channel, gate metal or fixed charge, and the layer was put at the interface by hand. The potentials have no explicit long-range electrostatics. PET-MAD's energies favour large dipoles more than r²SCAN's do, so it probably exaggerates differences between layers. The slab's free faces can set its gap. The melt's height is fixed by an assumed volume for each oxide, which the added thickness mostly repeats.", "note": "This is one small glass. Its step scatters from glass to glass by 0.6 to 1.2 V, depending on the layer, so only the mean of many is a prediction. A state's shares are as our DFT code divides it among the atoms, and another division would give other shares.", "caution": "Some of these results are doubtful; see the notes after them.", "zero_of_the_shifts": "The blank only adds HfO₂ to HfO₂, which should shift nothing, yet its vacuum step lies 0.26 ± 0.05 V from that of the stack with no layer, for an unknown cause. So the zero of these shifts is unsure by about that much, and those from the blank were mostly more negative than the measured ones.", "threshold_shift_of_all_cells_V": {"mean": 0.084, "standard_error": 0.072, "cells": 127, "mean_from_the_stack_with_no_layer": 0.348}, "r2SCAN": {"vacuum_step_hafnia_less_silica_eV": -1.056, "slab_gap_eV": 4.537, "highest_filled_state_shares": {"O": 0.96, "Si": 0.0, "Hf": 0.04, "Al": 0.0, "Ho": 0.0}, "lowest_empty_state_shares": {"O": 0.4, "Si": 0.0, "Hf": 0.6, "Al": 0.0, "Ho": 0.0}, "threshold_shift_V": -0.313, "largest_force_left_eV_per_angstrom": 0.063, "dopants": {"Al": {"effective_coordination_number": 3.95, "oxygen_bond_angstrom": 1.771, "share_of_its_oxygens_on_Si": 0.45, "share_of_its_oxygens_on_Hf": 0.5}, "Ho": {"effective_coordination_number": 4.92, "oxygen_bond_angstrom": 2.198, "share_of_its_oxygens_on_Si": 0.18, "share_of_its_oxygens_on_Hf": 0.82}}, "Si_O_Si_bridges": 43, "oxygens_on_one_Si": 10, "O_O_bonds": 0}, "structure_from_the_learned_potentials": {"cell_angstrom": [10.5, 10.5, 29.0], "elements": "O O Si O O O O Si Si O O Si O O O Si O O Si Si Si O O Si O O O Si O O Si Si O O O O O Si Si O O O Si Si O O Si O O Si O O O O O O O O O Si O Si Si O O O O Si Si O O Si Hf O O O Hf Hf O O O Hf O Hf O Hf Hf O O Hf Hf O O O O Hf O O O O Hf Hf O Hf Hf O O O O O O O O O Hf Hf Hf Hf O O O O O Hf O O Hf O O O O Hf O O O Hf Hf O O O Hf O O O Al O O O Al Al Ho Al O O Al O O Al O Ho O O O O", "tags": "10001011101011000110110111110011001110110101000100010101111001010000100011221212111121222222212221121212211211221112122212211111111212221122122111111111111111111111", "positions_angstrom": [[1.15, 2.112, 12.964], [0.514, 7.755, 8.195], [7.578, 5.099, 6.233], [5.448, 2.96, 7.587], [9.909, 1.063, 11.596], [6.96, 9.418, 6.016], [7.284, 1.644, 13.373], [10.419, 5.041, 11.338], [2.783, 0.473, 9.72], [1.35, 4.02, 5.649], [10.028, 8.66, 16.189], [0.034, 3.964, 6.633], [1.611, 1.452, 10.269], [2.302, 7.904, 11.161], [3.249, 5.728, 5.879], [6.077, 6.374, 8.487], [7.47, 6.648, 5.66], [10.031, 6.03, 10.101], [0.594, 2.101, 11.342], [3.808, 7.034, 6.643], [5.654, 5.778, 11.543], [9.599, 5.073, 12.7], [5.039, 7.69, 5.814], [6.62, 6.786, 14.398], [1.399, 5.591, 11.998], [0.195, 3.554, 10.773], [6.244, 6.618, 12.809], [4.955, 9.318, 13.955], [6.71, 7.757, 7.92], [0.316, 5.029, 7.825], [7.814, 0.936, 9.478], [2.704, 9.202, 12.028], [4.504, 6.445, 8.017], [2.979, 3.756, 7.72], [5.685, 7.672, 17.646], [3.431, 10.254, 11.017], [4.511, 10.468, 14.933], [4.164, 3.02, 8.544], [9.571, 7.493, 15.133], [6.5, 5.409, 15.215], [4.05, 3.232, 5.396], [2.05, 5.98, 9.516], [5.555, 2.891, 5.981], [6.015, 2.985, 10.746], [9.461, 0.794, 8.827], [3.743, 1.508, 8.953], [9.966, 0.881, 7.298], [7.537, 0.162, 10.896], [0.534, 10.145, 6.985], [2.902, 4.169, 6.129], [2.411, 9.718, 8.724], [6.191, 6.29, 10.1], [6.595, 4.036, 5.469], [7.883, 2.216, 16.256], [0.008, 2.388, 7.021], [7.322, 2.502, 9.852], [6.12, 9.81, 12.946], [4.018, 5.873, 11.497], [3.782, 8.655, 13.094], [0.559, 6.25, 8.836], [9.084, 4.483, 6.068], [6.693, 0.676, 12.234], [1.488, 8.949, 7.639], [4.778, 3.652, 9.897], [8.576, 0.774, 6.488], [6.12, 1.372, 5.806], [6.996, 5.216, 7.769], [7.029, 0.372, 6.742], [2.536, 6.334, 11.029], [2.605, 8.134, 6.753], [6.599, 0.377, 8.366], [6.583, 7.89, 6.296], [9.424, 0.934, 16.04], [5.652, 8.985, 19.862], [6.554, 5.536, 23.596], [1.635, 0.288, 21.79], [4.666, 3.866, 19.517], [2.746, 9.035, 22.071], [8.801, 4.406, 17.63], [9.412, 3.786, 21.591], [5.67, 5.727, 19.626], [1.976, 5.445, 18.327], [6.186, 3.86, 18.079], [9.683, 3.835, 19.431], [4.111, 2.038, 23.56], [1.211, 9.027, 17.256], [0.159, 0.285, 23.177], [4.165, 0.289, 21.596], [9.36, 2.038, 23.551], [2.749, 2.038, 22.08], [7.996, 5.535, 22.068], [9.358, 5.541, 23.547], [6.555, 9.031, 23.596], [2.892, 1.815, 19.926], [1.302, 2.036, 23.604], [5.41, 0.282, 23.181], [4.162, 3.785, 21.596], [0.382, 9.328, 19.146], [5.314, 2.194, 16.258], [6.881, 3.783, 21.789], [4.398, 7.352, 19.482], [5.409, 7.283, 23.174], [0.454, 5.356, 19.732], [5.41, 3.784, 23.181], [7.997, 2.035, 22.073], [8.266, 5.414, 19.906], [3.119, 5.611, 19.994], [1.632, 3.786, 21.79], [0.508, 0.623, 17.284], [3.261, 0.607, 17.689], [9.409, 7.285, 21.584], [6.882, 0.284, 21.786], [8.197, 7.378, 17.991], [1.31, 4.593, 14.714], [6.747, 1.883, 17.938], [0.157, 3.786, 23.179], [1.918, 2.106, 18.11], [2.746, 5.538, 22.074], [1.301, 5.538, 23.598], [9.413, 0.29, 21.589], [2.92, 8.706, 16.353], [4.16, 7.283, 21.59], [6.554, 2.032, 23.6], [4.308, 0.211, 19.464], [8.234, 2.109, 19.678], [10.233, 2.729, 15.45], [9.652, 0.374, 19.449], [5.442, 1.986, 19.605], [3.589, 6.516, 17.644], [3.107, 8.984, 19.815], [0.313, 2.087, 19.451], [0.157, 7.285, 23.171], [8.354, 9.193, 19.969], [1.628, 7.286, 21.779], [4.112, 9.034, 23.546], [7.996, 9.034, 22.066], [7.178, 5.635, 18.213], [8.364, 0.174, 17.798], [6.88, 7.285, 21.779], [1.303, 9.032, 23.596], [7.053, 9.053, 18.413], [9.361, 9.036, 23.541], [4.11, 5.538, 23.551], [0.767, 3.908, 17.598], [0.364, 5.726, 13.794], [7.982, 7.627, 14.697], [1.454, 9.827, 12.752], [5.53, 1.672, 11.563], [0.129, 0.341, 12.997], [10.086, 4.322, 16.307], [9.88, 7.326, 19.438], [1.352, 2.858, 14.607], [9.721, 5.875, 15.55], [5.787, 0.09, 17.91], [4.305, 7.687, 16.504], [3.225, 3.725, 18.149], [9.659, 0.108, 14.355], [3.929, 1.132, 16.071], [0.968, 7.113, 17.841], [6.588, 3.101, 14.784], [5.384, 7.919, 14.926], [2.462, 2.074, 15.717], [0.129, 7.455, 13.915], [6.232, 4.243, 11.806]]}, "structure_after_r2SCAN": {"cell_angstrom": [10.5, 10.5, 29.0], "elements": "O O Si O O O O Si Si O O Si O O O Si O O Si Si Si O O Si O O O Si O O Si Si O O O O O Si Si O O O Si Si O O Si O O Si O O O O O O O O O Si O Si Si O O O O Si Si O O Si Hf O O O Hf Hf O O O Hf O Hf O Hf Hf O O Hf Hf O O O O Hf O O O O Hf Hf O Hf Hf O O O O O O O O O Hf Hf Hf Hf O O O O O Hf O O Hf O O O O Hf O O O Hf Hf O O O Hf O O O Al O O O Al Al Ho Al O O Al O O Al O Ho O O O O", "tags": "10001011101011000110110111110011001110110101000100010101111001010000100011221212111121222222212221121212211211221112122212211111111212221122122111111111111111111111", "positions_angstrom": [[1.182, 2.123, 12.762], [0.514, 7.755, 8.195], [7.578, 5.099, 6.233], [5.448, 2.96, 7.587], [9.863, 1.116, 11.447], [6.96, 9.418, 6.016], [7.258, 1.63, 13.241], [10.411, 5.028, 11.267], [2.779, 0.476, 9.691], [1.35, 4.02, 5.649], [10.182, 8.732, 15.968], [0.034, 3.964, 6.633], [1.567, 1.444, 10.132], [2.293, 7.883, 11.053], [3.249, 5.728, 5.879], [6.077, 6.374, 8.487], [7.47, 6.648, 5.66], [10.02, 6.069, 10.082], [0.575, 2.12, 11.199], [3.808, 7.034, 6.643], [5.661, 5.724, 11.523], [9.599, 5.042, 12.627], [5.039, 7.69, 5.814], [6.733, 6.848, 14.315], [1.403, 5.562, 11.936], [0.183, 3.576, 10.63], [6.317, 6.529, 12.769], [4.961, 9.29, 13.762], [6.71, 7.757, 7.92], [0.316, 5.029, 7.825], [7.831, 0.932, 9.452], [2.681, 9.175, 11.936], [4.504, 6.445, 8.017], [2.979, 3.756, 7.72], [5.716, 7.658, 17.325], [3.426, 10.263, 10.984], [4.507, 10.493, 14.648], [4.164, 3.02, 8.544], [9.672, 7.595, 14.924], [6.654, 5.548, 15.275], [4.05, 3.232, 5.396], [2.055, 5.938, 9.478], [5.555, 2.891, 5.981], [6.013, 2.942, 10.717], [9.461, 0.794, 8.827], [3.743, 1.508, 8.953], [9.966, 0.881, 7.298], [7.562, 0.119, 10.83], [0.534, 10.145, 6.985], [2.902, 4.169, 6.129], [2.411, 9.718, 8.724], [6.203, 6.248, 10.092], [6.595, 4.036, 5.469], [7.895, 2.19, 15.973], [0.008, 2.388, 7.021], [7.339, 2.498, 9.835], [6.147, 9.726, 12.768], [4.023, 5.855, 11.489], [3.766, 8.585, 12.968], [0.559, 6.25, 8.836], [9.084, 4.483, 6.068], [6.685, 0.632, 12.13], [1.488, 8.949, 7.639], [4.784, 3.654, 9.89], [8.576, 0.774, 6.488], [6.12, 1.372, 5.806], [6.996, 5.216, 7.769], [7.029, 0.372, 6.742], [2.548, 6.312, 10.982], [2.605, 8.134, 6.753], [6.599, 0.377, 8.366], [6.583, 7.89, 6.296], [9.42, 0.894, 15.756], [5.683, 8.97, 19.519], [6.597, 5.518, 23.205], [1.678, 0.27, 21.399], [4.727, 3.895, 19.133], [2.789, 9.017, 21.681], [8.845, 4.404, 17.223], [9.455, 3.768, 21.201], [5.741, 5.728, 19.216], [2.01, 5.424, 17.976], [6.25, 3.831, 17.719], [9.705, 3.863, 19.056], [4.154, 2.02, 23.17], [1.382, 9.08, 17.069], [0.202, 0.266, 22.787], [4.208, 0.27, 21.205], [9.403, 2.019, 23.161], [2.792, 2.019, 21.69], [8.039, 5.517, 21.678], [9.402, 5.522, 23.157], [6.598, 9.013, 23.206], [2.903, 1.754, 19.563], [1.346, 2.018, 23.214], [5.453, 0.264, 22.79], [4.205, 3.767, 21.206], [0.43, 9.313, 18.908], [5.292, 2.229, 15.936], [6.924, 3.765, 21.399], [4.455, 7.32, 19.114], [5.452, 7.264, 22.784], [0.495, 5.356, 19.377], [5.453, 3.766, 22.791], [8.04, 2.017, 21.683], [8.314, 5.415, 19.491], [3.182, 5.594, 19.613], [1.675, 3.768, 21.4], [0.499, 0.622, 17.031], [3.216, 0.527, 17.345], [9.452, 7.266, 21.194], [6.925, 0.266, 21.396], [8.247, 7.386, 17.601], [1.255, 4.58, 14.599], [6.797, 1.858, 17.675], [0.2, 3.767, 22.789], [1.922, 2.097, 17.809], [2.789, 5.519, 21.684], [1.344, 5.52, 23.208], [9.456, 0.271, 21.199], [2.99, 8.658, 16.026], [4.203, 7.265, 21.2], [6.597, 2.014, 23.21], [4.339, 0.183, 19.093], [8.243, 2.087, 19.31], [10.236, 2.678, 15.158], [9.708, 0.358, 19.089], [5.439, 1.982, 19.248], [3.661, 6.409, 17.255], [3.126, 8.95, 19.356], [0.32, 2.095, 19.146], [0.2, 7.267, 22.781], [8.392, 9.165, 19.594], [1.672, 7.268, 21.389], [4.155, 9.015, 23.156], [8.039, 9.016, 21.676], [7.206, 5.634, 17.728], [8.38, 0.139, 17.457], [6.923, 7.267, 21.388], [1.346, 9.014, 23.206], [7.084, 9.037, 18.07], [9.404, 9.018, 23.151], [4.153, 5.52, 23.161], [0.782, 3.881, 17.293], [0.375, 5.775, 13.664], [8.07, 7.736, 14.513], [1.418, 9.818, 12.614], [5.502, 1.597, 11.451], [0.056, 0.287, 12.788], [10.166, 4.325, 15.958], [9.901, 7.308, 19.059], [1.355, 2.843, 14.378], [9.813, 5.969, 15.326], [5.804, 0.079, 17.557], [4.341, 7.631, 16.202], [3.26, 3.692, 17.809], [9.528, 0.011, 14.082], [3.938, 1.141, 15.786], [1.08, 7.152, 17.563], [6.617, 3.138, 14.599], [5.455, 7.938, 14.722], [2.458, 2.057, 15.46], [0.173, 7.508, 13.659], [6.203, 4.179, 11.813]]}, "notes_on_the_results": {"known_limit": "Where our DFT code holds a lanthanide's 4f shell in the core, it uses pslibrary's PAW files with an added f projector. That projector was set by agreement with VASP, so a repeat in VASP isn't wholly independent. "}, "run_times": ["melt and quench of 2 cells with the learned potential PET-MAD, 64 runs (164 atoms): 3,241 to 6,886 s each on 4 vCPUs (AMD EPYC, Intel Xeon).", "r²SCAN relaxation in our DFT code, 128 runs (164 atoms): 120 to 968 s each on 16 vCPUs (AMD EPYC, Intel Xeon).", "HSE06 single point in our DFT code, 4 runs (164 atoms): 566 to 756 s each on 16 vCPUs (AMD EPYC, Intel Xeon)."]}